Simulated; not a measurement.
{"formula": "Sr3Ga4O9", "space_group": "P-1", "property": "lattice thermal conductivity", "of": {"temperature_K": 600}, "method": {"name": "the phonons' Boltzmann equation with three-phonon, four-phonon and isotope scattering, and wave-like tunnelling between branches, on forces from r²SCAN", "program": "The DFT code, phono3py 4.13 and FourPhonon 1.3, with our own scripts for the force constants", "known_error": "In our test of r²SCAN near 300 K on 7 crystals with such strongly damped phonons, it was typically a factor of 1.4 from the measured value, and mostly too low."}, "notes": ["The crystal is taken as perfectly ordered, and any mixing of its elements on one kind of site, as in a solid solution, would usually lower the conductivity, and greatly if their masses differ widely.", "The conductivity is a mean over directions, for the perfect lattice as it is at 0 K, whether or not that survives to this temperature.", "The force constants were fitted to the forces in 142 randomly displaced supercells, with Born charges found by perturbation theory with r²SCAN.", "The strongest bonds set the cubic forces' share, which says little of a loosely held atom.", "The carriers' medians are weighted by the heat that each mode carries, and that of the free path needn't be the product of the other two. These medians follow whichever modes still carry the heat, so more scattering can raise them.", "Branches are counted from the lowest at each wavevector.", "The phonons' mesh has 175 wavevectors, and a listed mode's share of the heat is that of all its equivalent wavevectors together. The modes nearest Γ also stand for the longer waves that the mesh misses, so their shares, and those of the lowest frequencies, depend on the mesh. The four-phonon rates are sampled at random, so the lifetime and share of a mode that is scattered mostly that way can be far off.", "Tunnelling between branches is in the conductivity, and is left out of the shares of the heat and of the medians.", "The grains' walls are taken to scatter every phonon. The values by axis within one grain have the bulk crystal's tunnelling.", "An element's sites are numbered in the order in which the structure lists them.", "Wavevectors q are in the reciprocal axes of the conventional cell.", "The remaining notes are on the crystal's structure and ground state.", "The gap in r²SCAN is typically 20 to 30% too narrow, by our tests."], "caution": "Some of these results are doubtful; see the notes after them.", "structure": {"cell": {"a": 6.752, "b": 8.037, "c": 9.721, "alpha": 85.1, "beta": 72.56, "gamma": 74.36}, "sites": [["Sr", "2i", 0.0587, 0.0521, 0.1889], ["Sr", "2i", 0.1855, 0.5684, 0.177], ["Sr", "2i", 0.3132, 0.2148, 0.4605], ["Ga", "2i", 0.2511, 0.7496, 0.4434], ["Ga", "2i", 0.3355, 0.5515, 0.7336], ["Ga", "2i", 0.3906, 0.1709, 0.8006], ["Ga", "2i", 0.4388, 0.8055, 0.919], ["O", "2i", 0.0195, 0.8168, 0.3761], ["O", "2i", 0.206, 0.3734, 0.7632], ["O", "2i", 0.2171, 0.7409, 0.6383], ["O", "2i", 0.2425, 0.0155, 0.8984], ["O", "2i", 0.292, 0.2423, 0.2027], ["O", "2i", 0.3016, 0.6359, 0.9123], ["O", "2i", 0.377, 0.5223, 0.371], ["O", "2i", 0.4104, 0.801, 0.1143], ["O", "2i", 0.4368, 0.8973, 0.3849]], "relaxed_in": "r²SCAN", "starting_structure": "a calculated one from the Materials Project"}, "values": {"conductivity_W_per_m_K": 1.3, "conductivity_by_axis_W_per_m_K": {"a": 1.2, "b": 1.4, "c": 1.4}, "principal_conductivities_W_per_m_K": [1.1, 1.4, 1.5], "isotopically_pure_conductivity_W_per_m_K": 1.3, "conductivity_in_100_nm_grains_W_per_m_K": 1.2, "conductivity_by_axis_within_one_100_nm_grain_W_per_m_K": {"a": 1.1, "b": 1.3, "c": 1.3}, "frequency_below_which_heat_is_carried_in_100_nm_grains_cm-1": {"50%": 46, "90%": 208}, "percent_of_heat_by_the_lowest_three_branches_in_100_nm_grains": 65, "lattice_thermal_diffusivity_mm2_per_s": 0.52, "isochoric_heat_capacity_MJ_per_m3_K": 2.55, "heat_carriers": {"median_free_path_nm": 11, "median_speed_km_per_s": 2.6, "median_lifetime_ps": 3.8, "percent_of_heat_capacity_that_carries_half_the_heat": 0.41}, "frequency_below_which_heat_is_carried_cm-1": {"50%": 41, "90%": 176}, "percent_of_heat_by_frequency_cm-1": {"0 to 50": 61, "50 to 100": 18, "100 to 150": 8, "150 to 200": 4, "200 to 250": 2, "250 to 300": 1, "300 to 350": 1, "over 350": 5}, "percent_of_heat_by_branch": {"1": 20, "2": 37, "3": 13, "4": 2, "5": 1, "6": 1, "7 to 96": 25}, "modes_that_carry_the_most_heat": [{"branch": 2, "at": "q = (0, 1/5, 0)", "equivalent_wavevectors": 2, "frequency_cm-1": 23, "speed_km_per_s": 2.8, "lifetime_ps": 20, "percent_of_heat": 4.2}, {"branch": 2, "at": "q = (0, 0, 1/5)", "equivalent_wavevectors": 2, "frequency_cm-1": 20, "speed_km_per_s": 2.7, "lifetime_ps": 24, "percent_of_heat": 3.9}, {"branch": 2, "at": "q = (1/7, 0, 0)", "equivalent_wavevectors": 2, "frequency_cm-1": 22, "speed_km_per_s": 2.8, "lifetime_ps": 17, "percent_of_heat": 2.9}, {"branch": 2, "at": "q = (1/7, 0, 1/5)", "equivalent_wavevectors": 2, "frequency_cm-1": 25, "speed_km_per_s": 2.9, "lifetime_ps": 15, "percent_of_heat": 2.9}, {"branch": 2, "at": "q = (1/7, 1/5, 0)", "equivalent_wavevectors": 2, "frequency_cm-1": 29, "speed_km_per_s": 2.8, "lifetime_ps": 14, "percent_of_heat": 2.7}, {"branch": 2, "at": "q = (0, 1/5, −1/5)", "equivalent_wavevectors": 2, "frequency_cm-1": 35, "speed_km_per_s": 3.0, "lifetime_ps": 13, "percent_of_heat": 2.5}, {"branch": 1, "at": "q = (0, 1/5, 0)", "equivalent_wavevectors": 2, "frequency_cm-1": 20, "speed_km_per_s": 2.5, "lifetime_ps": 14, "percent_of_heat": 2.5}, {"branch": 2, "at": "q = (1/7, 1/5, 1/5)", "equivalent_wavevectors": 2, "frequency_cm-1": 33, "speed_km_per_s": 3.0, "lifetime_ps": 12, "percent_of_heat": 2.5}], "heat_capacity_weighted_anharmonic_linewidth_percent_of_frequency": 6.1, "cubic_forces_at_classical_thermal_displacements_percent_of_harmonic": 25, "four_phonon_percent_of_heat_carrying_phonons_scattering": 26, "tunnelling_percent_of_conductivity": 44}, "ground_state": {"method": "r²SCAN", "program": "dft", "energy_above_hull_meV_per_atom": 0, "magnetic_order": "none"}, "notes_on_the_results": {"notes": ["The direction of the lowest principal value lies 4° from the normal to b and c.", "The conductivity would be 24% higher without four-phonon scattering, and unchanged in the relaxation-time approximation.", "Our own correction for the longest sound waves, which phono3py's mesh samples poorly, gives 11% of the conductivity.", "Tunnelling isn't calculated again for the mean values without four-phonon scattering, with one isotope of each element and in grains, but is held at 0.59 W/(m K).", "By the fitted force constants, the lowest optical mode at Γ is 62 cm⁻¹, with 49% of its kinetic energy on Sr (24% on Sr3 and 18% on Sr2), 30% on Ga (10% on Ga1) and 21% on O; and the lowest mode of the waves that double the cell, at q = (1/2, 0, 0), is 32 cm⁻¹, with 44% of its kinetic energy on Ga (12% on Ga3 and 11% on Ga4), 31% on Sr (13% on Sr3 and 12% on Sr2) and 25% on O. Under 40 cm⁻¹ the fit can be off by tens of cm⁻¹, and can hide a weak instability.", "At 600 K its phonons are strongly damped. Heat then also shifts their frequencies, which is left out, and can change the value by a third or more.", "A separate calculation of its harmonic spectrum, by frozen waves, found no imaginary mode at its own wavevectors."]}, "run_times": {"this_property": ["Drawing of randomly displaced supercells: 6 s on 4 vCPUs (AMD EPYC).", "r²SCAN single point, 140 runs: from 8 s (96 atoms, 2 k-points) to 57 s (160 atoms, 6 k-points) on 16 vCPUs (AMD EPYC), summing to 46 min.", "r²SCAN single point, 6 runs (96 atoms, 1 k-point): 16 to 21 s each on 4 vCPUs (AMD EPYC), summing to 1.8 min.", "r²SCAN DFPT permittivity and Born charges with their ground state (32 atoms, 24 k-points, further k-points of its own for the field's response): 49 s on 16 vCPUs (AMD EPYC).", "phono3py and FourPhonon, phonon Boltzmann transport with three-phonon scattering and randomly sampled four-phonon processes, after a fit of force constants to given forces (32 atoms, 175 three-phonon q-points): 31 min on 32 vCPUs (AMD EPYC).", "Together these used 29 vCPU-hours."]}}